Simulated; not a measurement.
{"formula": "Zr3Co2NiAl3", "space_group": "P-62m", "property": "magnetic ordering temperature, exchange couplings and magnons", "method": {"name": "r²SCAN linear response, with a classical Monte Carlo", "program": "The DFT code and UppASD 6.0.2"}, "notes": ["The spins are turned slightly, with all the electrons free to relax, and the energy is mapped on E = −Σ J e·e over pairs of unit vectors, so a positive J favours parallel spins.", "The Curie–Weiss temperature is much rougher than an ordering temperature, and can have the wrong sign where couplings compete.", "A coupling's neighbours are the number of such pairs that an atom of its first site has, on average.", "The remaining notes are on the crystal's structure and ground state.", "r²SCAN can give a metal moments that are too large, or that the real one lacks, and can choose the wrong order."], "caution": "Some of these results are doubtful; see the notes after them.", "values": {"neel_temperature_K": 330, "mean_field_temperature_K": 455, "curie_weiss_temperature_K": 80, "model_keeps_the_order": true, "magnon_bandwidth_meV": 526, "fastest_magnon_speed_km_per_s": 140, "slowest_magnon_speed_km_per_s": 86, "mean_spins_with_what_they_induce_μB": {"Co": 0.59}, "chief_couplings": [{"pair": "Co–Co", "distance_Å": 3.37, "neighbours": 2, "spins": "parallel", "J_meV": 25.0}, {"pair": "Co–Co", "distance_Å": 4.02, "neighbours": 3, "spins": "opposed", "J_meV": -10.5}, {"pair": "Co–Co", "distance_Å": 5.25, "neighbours": 6, "spins": "opposed", "J_meV": -2.5}, {"pair": "Co–Co", "distance_Å": 6.74, "neighbours": 2, "spins": "parallel", "J_meV": 10.5}, {"pair": "Co–Co", "distance_Å": 6.97, "neighbours": 6, "spins": "parallel", "J_meV": 0.47}, {"pair": "Co–Co", "distance_Å": 7.74, "neighbours": 12, "spins": "parallel", "J_meV": -0.29}]}, "structure": {"cell": {"a": 6.966, "c": 3.37}, "sites": [["Zr", "3f", 0.411, 0, 0], ["Co", "2d", "1/3", "2/3", 0.5], ["Ni", "1a", 0, 0, 0], ["Al", "3g", 0.7504, 0, 0.5]], "relaxed_in": "r²SCAN", "starting_structure": "a calculated one from the Open Quantum Materials Database"}, "ground_state": {"method": "r²SCAN", "program": "dft", "energy_above_hull_meV_per_atom": 0, "magnetic_order": "antiferromagnetic"}, "notes_on_the_results": {"notes": ["In this calculation it is a metal.", "All of one atom's couplings add up to: Co +118 meV. In such a sum each counts as positive where it favours this order. The model fades them out between 12 and 24 Å, and each sum is of the faded ones, though the chief couplings are given whole. In the model, parallel spins lie 49 meV per spin above this order, with the structure held.", "In the model this order is stable against every small turn, so no spiral, canting or other order lies lower.", "Moments this small change their size as they turn, which the model leaves out, so the temperatures may be wrong by a factor of two or more.", "The magnons are from linear spin-wave theory without anisotropy. The higher magnons would be broadened by the electrons' spin flips. The model holds these small moments at a fixed size, so its magnons may be far off.", "The response is on a k-mesh of 735 points, with a smearing of 0.1 eV.", "A metal's distant couplings converge slowly. In our test on 142 metals of up to 16 atoms, by the force theorem, a k-mesh 1.5 times as fine, with the couplings faded out by 36 Å, changed the mean-field temperature by a median 1%. It changed those stiffnesses and magnon speeds that we would give as values by a median 3%, and one in ten by over 14%, and it reversed the order's stability against small turns in 9 of the metals."]}, "run_times": {"this_property": ["r²SCAN single point (9 atoms, 128 k-points, spin-polarised, light settings): 11 s on 4 vCPUs (AMD EPYC).", "r²SCAN single point with exchange couplings (9 atoms, 735 k-points, spin-polarised): 5.3 min on 8 vCPUs (Intel Xeon).", "UppASD, classical Heisenberg Monte Carlo temperature scan with the model's ground state and spin waves (2 spins and 794 couplings per cell, supercells of some thousands of spins): 6.1 min on 2 vCPUs (Intel Xeon).", "Together these used 55 vCPU-minutes."]}}